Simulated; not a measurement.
{"formula": "Na2Mn(CO3)2", "space_group": "R-3", "property": "altermagnetism and spin splitting", "method": {"name": "r²SCAN+U (U = 1.7 eV on Mn)", "program": "dft", "known_error": "Its classing of a given order agreed with a second analysis for all 137 antiferromagnets in our tests, so it is as sure as the calculated order and structure."}, "notes": ["These values belong to the calculated collinear order, which may well not be the real one, and another order would have others.", "The remaining notes are on the crystal's structure and ground state.", "In our tests on oxides of divalent Mn or Ni, the gap in r²SCAN with a U was mostly too narrow, by up to 1.8 eV.", "r²SCAN+U can choose the wrong magnetic order, or give one to a crystal that really has none."], "values": {"is_altermagnet": false, "largest_spin_moment_within_a_sphere_μB": 4.28}, "structure": {"cell": {"a": 4.985, "c": 16.76}, "sites": [["Na", "6c", 0, 0, 0.1939], ["Mn", "3a", 0, 0, 0], ["C", "6c", 0, 0, 0.4128], ["O", "18f", 0.0503, 0.4434, 0.2527]], "relaxed_in": "r²SCAN+U (U = 1.7 eV on Mn)", "starting_structure": "a calculated one, made by putting other elements into a structure from the Materials Project or the Crystallography Open Database and relaxing it with the learned potential PET-OMat"}, "ground_state": {"method": "r²SCAN+U", "program": "dft", "energy_above_hull_meV_per_atom": 0, "magnetic_order": "antiferromagnetic"}, "notes_on_the_results": {"notes": ["In the calculated order, spins are opposed in 2/3 of the Mn–Mn pairs at 4.99 Å and in 2/3 at 6.28 Å. The real crystal's pattern can be another.", "It isn't an altermagnet, since a translation takes one spin's atoms to the other's, which makes the two spins' bands the same at every k-point. None of the orders that were searched is one."]}}